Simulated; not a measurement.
{"formula": "Co2WGa", "space_group": "P4/mmm", "property": "plasma frequency and Fermi velocity", "method": {"name": "r²SCAN", "program": "The DFT code and BoltzTraP2 26.3.1", "known_error": "In our tests on 28 metals, its plasma frequencies missed the measured ones by 13% in the median and were mostly too high, most of all in the magnets Fe and FeSn, at 1.7 and 2.6 times the measured."}, "notes": ["BoltzTraP2 interpolated the bands from 210 irreducible k-points. The sums over the Fermi surface are at 300 K, without spin–orbit coupling. The plasma frequency is Drude's, unscreened. All electrons are taken to have one mean free path λ, which isn't calculated. Correlations that make electrons heavier are left out.", "These are the figures of the magnetic order that is given, and can change much with that order.", "The remaining notes are on the crystal's structure and ground state.", "r²SCAN puts the magnetic metals Cr, Fe and Co too low in energy beside many of their compounds, so one that has been made can seem unstable, most of all where that element is among its competing phases.", "r²SCAN can give a metal moments that are too large, or that the real one lacks, and can choose the wrong order."], "structure": {"cell": {"a": 2.757, "c": 6.59}, "sites": [["Co", "2g", 0, 0, 0.2646], ["W", "1c", 0.5, 0.5, 0], ["Ga", "1d", 0.5, 0.5, 0.5]], "relaxed_in": "r²SCAN", "starting_structure": "a calculated one from the Alexandria database"}, "values": {"plasma_frequency_eV": 4.58, "rms_fermi_velocity_1e5_m_per_s": 5.82, "resistivity_times_mean_free_path_1e-16_ohm_m2": 14.5, "lowest_plasma_frequency_eV": 3.94, "highest_plasma_frequency_eV": 4.87, "resistivity_times_mean_free_path_along_best_axis_1e-16_ohm_m2": 13.3, "resistivity_times_mean_free_path_along_worst_axis_1e-16_ohm_m2": 17.7}, "ground_state": {"method": "r²SCAN", "program": "dft", "energy_above_hull_meV_per_atom": 47, "magnetic_order": "antiferromagnetic"}, "notes_on_the_results": {"notes": ["The plasma frequency is 4.87 eV in the ab plane and 3.94 along c, with a root mean square of 4.58. On their own k-mesh, these sums have 0.30 states per eV and atom at the Fermi level.", "The resistivity times λ is 13.3 × 10⁻¹⁶ Ω m² in the ab plane and 17.7 along c, with a harmonic mean of 14.5."]}, "run_times": {"this_property": ["r²SCAN single point with band energies, 3 runs (8 atoms, 972 k-points, spin-polarised): from 13 s (bands at 87 k-points) to 22 s (bands at 320 k-points) on 16 vCPUs (AMD EPYC), summing to 52 s.", "BoltzTraP2, band interpolation and Boltzmann transport, 2 runs (8 atoms, 12 bands): 11 s (210 irreducible k-points) and 12 s (87 irreducible k-points) on 4 vCPUs (AMD EPYC).", "Together these used 15 vCPU-minutes."]}}